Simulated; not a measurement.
{"formula": "ZrSe3", "space_group": "P2_1/m", "property": "an insulator's band gap by Slater's half-occupation idea, a semilocal stand-in for GW", "method": {"name": "the DFT-1/2 method, starting from the crystal as relaxed in r²SCAN+rVV10", "program": "VASP 6.6.1; Quantum ESPRESSO 7.5 for the free atoms' tabulated potentials", "run_in": "PBEsol-1/2", "in_general": "Ferreira, Marques and Teles's method (2008) adds to PBEsol the change in an atom's potential on losing half an electron, cut off to give the widest gap. It is self-consistent, without spin–orbit coupling. Against Tran and Blaha's measured gaps (2017), ours average 0.3 eV too wide for 32 semiconductors (at worst 1.0), and too narrow for five wide-gap oxides (0.5), seven wide-gap halides (1.0), and copper(I) oxide and halides (0.9). Quantum ESPRESSO's atomic code gives that change in the potential, and VASP the levels. Our own scripts trim the change, add it to the PAW data, choose the shells and radii, and find the band edges.", "caveats": ["Its base functional and its rule for d shells were kept here partly because the alternatives overshot measured gaps further, and this crystal may have been among those compared."]}, "caution": "Some of these results are doubtful; see the notes after them.", "structure": {"cell": {"a": 5.438, "b": 3.762, "c": 9.494, "beta": 97.56}, "sites": [["Zr", "2e", 0.2144, 0.25, 0.3435], ["Se", "2e", 0.0446, 0.25, 0.8267], ["Se", "2e", 0.6141, 0.25, 0.8326], ["Se", "2e", 0.737, 0.25, 0.4456]], "relaxed_in": "r²SCAN+rVV10", "starting_structure": "a measured one from the Crystallography Open Database"}, "values": {"band_gap_in_PBEsol-1/2_in_eV": 0.56, "excess_of_the_least_direct_gap_over_the_band_gap_in_PBEsol-1/2_in_eV": 0.24}, "notes_on_the_results": {"notes": ["Band gap in PBEsol-1/2, by VASP, on the structure that r²SCAN+rVV10 gave: 0.56 eV, indirect, from a point near k = (0.12, 0, −0.06) to the zone-boundary point k = (0.5, 0, 0). The least direct gap is 0.80 eV, at the zone-boundary point k = (0.5, 0, 0). Here k is in the reciprocal axes of the conventional cell.", "In plain PBEsol, the valence top's projection on the atoms' orbitals is 90% Se p. A quarter of an electron was taken from Se 4p, since its atoms are bonded to corrected atoms and share the hole with them.", "The radius was scanned on a coarser k-mesh, where plain PBEsol gives a gap of 0.31 eV. With Se 4p's potential cut off at 1.42, 1.66 and 1.94 Å, the gap is 0.50, 0.56 and 0.53 eV, so 1.71 Å was taken, at the peak of a curve through those.", "With the correction, the projection is 90% Se p at the valence top, and 79% Se p at the conduction bottom. Both edges have much Se p in them. The correction lowers all of a shell's orbitals alike, so the method is unreliable for such a gap.", "Band gap in r²SCAN+rVV10 itself, by our DFT code in the ground state: 0.61 eV, indirect, from a point near k = (0.1, 0, −0.01) to the zone-boundary point k = (0.5, 0, 0)."], "on_the_method": {"caveats": ["With the correction, the projection is 90% Se p at the valence top, and 79% Se p at the conduction bottom. Both edges have much Se p in them. The correction lowers all of a shell's orbitals alike, so the method is unreliable for such a gap."]}}, "run_times": {"this_calculation": ["VASP, PBEsol-1/2 ground state and band-edge search, with the coarser runs that choose the correction (8 atoms, 120 k-points): 2.8 min on 16 vCPUs (AMD EPYC)."]}}